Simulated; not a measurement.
{"material": "amorphous Ge₀.₉Ti₀.₁O₂ on monolayer WS₂", "family": "amorphous insulators on monolayer channels", "design": {"channel": "WS2", "host": "Ge", "guest": "Ti", "share": 0.1, "nitrogen": 0}, "what": "one periodic stack of amorphous Ge₀.₉Ti₀.₁O₂ and monolayer WS₂, with two interfaces", "formula": "Ti4W12Ge37H8O86S24", "method": "A stack is periodic, with one perfect trigonal prismatic sheet of 12 formula units between the two faces of a film of the insulator. The film was melted and quenched alone by the learned potential PET-MAD, with every mass set to 25 u, and four hydrogens on each face, which extra anions balance (two H₂O in an oxide). Restraints kept it within 21 Å, the anions apart, and each hydrogen on an anion near its face. That potential, with D3's dispersion, laid the sheet on the film and set the stack's height. Then r²SCAN+rVV10 relaxed its atoms for up to about eight steps at Γ, and r²SCAN at one other k-point lined up the sheet and the film's middle by the potentials at their atoms. The insulator's edges are medians over 6 cells of the glass alone, which PET-MAD quenched and r²SCAN relaxed. They are from PBE0 with 1/ε∞ of exact exchange, in one snapshot of PET-MAD's zero-point and 300 K vibrations. The sheet is cut from the 2H crystal, as r²SCAN+rVV10 relaxes that. Its edges are the free sheet's in HSE06, each moved as spin–orbit coupling moves r²SCAN's. The code is our DFT code, but for the crystal, the spin–orbit shifts and the glass's ε∞, which are VASP's.", "check_against_measurements": {"summary": "This method failed its check, against 20 barriers for holes by photoemission on MoS₂ and WS₂ of one or more layers. A change of insulator was 1.31 eV off (root mean square), where 0.5 was allowed and predicting no change gives 1.28. The values were 1.0 eV off, and the worst, one each of TiO₂ and ZnO, 2.5 eV. Three changes of channel on silica were 0.95 eV off, against 0.57. Six conduction edges by internal photoemission were from 0.4 eV too low to 1.4 eV too high. These figures are from before hydrogen was tethered to the anions in the melt. The channel's gap, which the barrier for electrons subtracts, is unchecked, as are the density, the permittivity and the bonds.", "properties": {}}, "caveats": ["The barriers rest on the dipoles of the film's faces, which the potential and the assumed amount of hydrogen set, and the standard errors leave that out. The potential feels no long-range field, and nothing keeps a film unpolarised. So a stack's barriers are for the film's middle, between faces whose own can differ by 2 eV. An insulator that is grown on a sheet may meet it quite differently, and its screening of the sheet's gap isn't included.", "A stack has a gap if r²SCAN gives it over 0.3 eV at its one k-point. The others are averaged in, and the mean is unsound if they are the majority.", "By our own rule, a cell is partly crystallised if its cations' strongest Bragg peak is over half a perfect crystal's. Glassy ones have 0.15 to 0.4 of it, and some lie between.", "The hybrid's gaps of these glasses can miss those of real films by about 2 eV either way. Silica's is 9.9 eV against a measured 8.9 (Afanas'ev and Stesmans, 2000).", "The quick quench leaves defects in some films, such as molecules of water, or silicon with under four anions."], "this_stack": {"electron_barrier_ev": 0.107, "hole_barrier_ev": 4.556, "r2scan_gap_at_one_k_point_ev": 1.477}, "mean_of_all_stacks": {"electron_barrier_ev": 0.272, "hole_barrier_ev": 4.384, "percent_with_a_gap": 100.0}, "partly_crystallised": false, "strongest_bragg_peak_of_the_cations": 0.18, "closest_pair_across_without_hydrogen": {"atoms": "S–O", "angstrom": 2.95}, "hydrogens_on_no_anion": 0, "oxygens_with_two_or_more_hydrogens": 0, "quench_ps": 15.0, "structure_from_learned_potential": {"lattice_angstrom": [[10.97, 0.0, 0.0], [-5.485, 9.5, 0.0], [0.0, 0.0, 26.84]], "sites_fractional": [["W", 0.1604, 0.6608, 0.0549], ["S", 0.8283, 0.3277, 0.9964], ["S", 0.8271, 0.3279, 0.1128], ["W", 0.3281, 0.9945, 0.0552], ["S", 0.9942, 0.6614, 0.9966], ["S", 0.9937, 0.6602, 0.113], ["W", 0.1615, 0.1616, 0.0558], ["S", 0.8286, 0.829, 0.9973], ["S", 0.8276, 0.8281, 0.1121], ["W", 0.3281, 0.4946, 0.0547], ["S", 0.9951, 0.1604, 0.9976], ["S", 0.9938, 0.1618, 0.1138], ["W", 0.4938, 0.8271, 0.0543], ["S", 0.1607, 0.4943, 0.9967], ["S", 0.1612, 0.4948, 0.1131], ["W", 0.4942, 0.3276, 0.0546], ["S", 0.1618, 0.9956, 0.9975], ["S", 0.1613, 0.9942, 0.1138], ["W", 0.6606, 0.6607, 0.0544], ["S", 0.3265, 0.3266, 0.9967], ["S", 0.3289, 0.3292, 0.1134], ["W", 0.8281, 0.995, 0.0552], ["S", 0.4947, 0.6613, 0.996], ["S", 0.4951, 0.662, 0.1126], ["W", 0.6609, 0.1615, 0.0544], ["S", 0.3263, 0.8275, 0.997], ["S", 0.3283, 0.8278, 0.113], ["W", 0.8275, 0.4943, 0.0546], ["S", 0.4937, 0.1604, 0.9965], ["S", 0.4953, 0.1617, 0.113], ["W", 0.9949, 0.8275, 0.0552], ["S", 0.6612, 0.4944, 0.9961], ["S", 0.6609, 0.4948, 0.1125], ["W", 0.9943, 0.3278, 0.0551], ["S", 0.6622, 0.9946, 0.9966], ["S", 0.6598, 0.9944, 0.1122], ["Ge", 0.5571, 0.8067, 0.5397], ["O", 0.2573, 0.6249, 0.7992], ["Ge", 0.944, 0.5242, 0.5511], ["Ge", 0.2487, 0.4681, 0.7794], ["O", 0.1888, 0.1253, 0.6944], ["Ge", 0.3849, 0.6826, 0.4602], ["O", 0.9846, 0.5759, 0.4891], ["O", 0.6897, 0.1255, 0.2159], ["O", 0.0827, 0.2576, 0.6155], ["O", 0.4301, 0.5229, 0.7637], ["O", 0.7039, 0.3508, 0.6835], ["O", 0.0451, 0.0811, 0.5239], ["O", 0.5069, 0.4217, 0.5786], ["Ge", 0.9689, 0.4809, 0.4354], ["Ge", 0.086, 0.9396, 0.8475], ["O", 0.7822, 0.4775, 0.8238], ["O", 0.397, 0.8041, 0.4152], ["O", 0.3031, 0.1336, 0.4833], ["O", 0.9852, 0.8263, 0.8995], ["O", 0.0344, 0.778, 0.8112], ["O", 0.5539, 0.2113, 0.8594], ["Ge", 0.0763, 0.8243, 0.592], ["O", 0.1007, 0.6125, 0.3985], ["Ge", 0.468, 0.1679, 0.4656], ["Ge", 0.7632, 0.7652, 0.2402], ["O", 0.9561, 0.3731, 0.5591], ["Ge", 0.1259, 0.6788, 0.3385], ["Ge", 0.9568, 0.31, 0.6193], ["O", 0.7446, 0.6935, 0.7894], ["O", 0.4357, 0.5939, 0.6445], ["Ge", 0.554, 0.9535, 0.4379], ["O", 0.566, 0.1866, 0.5801], ["Ti", 0.5446, 0.4479, 0.283], ["Ge", 0.4293, 0.0287, 0.8548], ["O", 0.643, 0.9832, 0.5533], ["Ge", 0.0198, 0.3902, 0.2768], ["Ge", 0.847, 0.1539, 0.7604], ["O", 0.6873, 0.0737, 0.4026], ["O", 0.2236, 0.3594, 0.52], ["O", 0.6753, 0.0512, 0.7384], ["O", 0.7768, 0.4908, 0.5673], ["O", 0.0876, 0.0395, 0.793], ["Ti", 0.8044, 0.106, 0.3466], ["O", 0.792, 0.1659, 0.6322], ["Ge", 0.8751, 0.6418, 0.791], ["O", 0.0492, 0.9381, 0.4364], ["O", 0.6998, 0.8604, 0.207], ["Ti", 0.3587, 0.9387, 0.2712], ["Ge", 0.1718, 0.3538, 0.4577], ["O", 0.9953, 0.2928, 0.9005], ["Ge", 0.1294, 0.0002, 0.4941], ["Ge", 0.6091, 0.3526, 0.5565], ["Ge", 0.1559, 0.2207, 0.5642], ["Ge", 0.0455, 0.8888, 0.3002], ["O", 0.5008, 0.1881, 0.4015], ["O", 0.9664, 0.2618, 0.3233], ["O", 0.7144, 0.2395, 0.3264], ["O", 0.4935, 0.0271, 0.482], ["O", 0.4497, 0.8632, 0.2381], ["O", 0.1261, 0.3619, 0.2341], ["O", 0.1734, 0.9208, 0.2491], ["O", 0.4802, 0.1122, 0.2765], ["O", 0.9849, 0.4391, 0.6626], ["O", 0.8008, 0.41, 0.4113], ["Ge", 0.0276, 0.1971, 0.8547], ["Ge", 0.4278, 0.7736, 0.7918], ["O", 0.5863, 0.8198, 0.4707], ["Ge", 0.6284, 0.0797, 0.6035], ["O", 0.3596, 0.3627, 0.2761], ["Ge", 0.8717, 0.4279, 0.7108], ["O", 0.5183, 0.2882, 0.7688], ["O", 0.1361, 0.5612, 0.2976], ["Ge", 0.8296, 0.8072, 0.6588], ["Ge", 0.5676, 0.5776, 0.6122], ["Ge", 0.6032, 0.915, 0.6947], ["O", 0.9933, 0.7204, 0.3224], ["O", 0.4306, 0.9318, 0.8023], ["O", 0.8348, 0.6828, 0.2043], ["O", 0.4383, 0.1364, 0.6744], ["O", 0.8885, 0.3296, 0.759], ["O", 0.1743, 0.2329, 0.416], ["O", 0.5191, 0.9496, 0.6455], ["O", 0.6984, 0.9798, 0.2999], ["O", 0.3125, 0.5175, 0.4356], ["O", 0.1384, 0.0326, 0.3391], ["O", 0.6254, 0.6379, 0.2749], ["Ge", 0.5979, 0.3647, 0.8259], ["Ge", 0.6251, 0.6532, 0.8395], ["O", 0.9397, 0.8594, 0.6057], ["O", 0.2777, 0.8423, 0.3286], ["O", 0.4598, 0.3894, 0.6785], ["O", 0.6249, 0.711, 0.5656], ["O", 0.6085, 0.4231, 0.3424], ["O", 0.9098, 0.8991, 0.2719], ["O", 0.7216, 0.8814, 0.662], ["Ge", 0.5352, 0.2961, 0.7052], ["O", 0.8672, 0.113, 0.8212], ["O", 0.3718, 0.7015, 0.5251], ["O", 0.473, 0.7737, 0.7285], ["O", 0.2069, 0.4262, 0.7148], ["O", 0.2642, 0.0055, 0.8644], ["O", 0.5878, 0.3282, 0.4921], ["Ge", 0.635, 0.9563, 0.2383], ["O", 0.9393, 0.855, 0.7106], ["O", 0.7132, 0.6265, 0.6513], ["O", 0.2678, 0.1672, 0.5909], ["O", 0.0489, 0.6543, 0.5932], ["Ge", 0.6564, 0.3137, 0.3727], ["O", 0.5367, 0.7503, 0.8342], ["O", 0.2124, 0.9135, 0.6341], ["O", 0.4809, 0.9602, 0.9048], ["O", 0.6242, 0.3809, 0.2382], ["Ge", 0.0632, 0.0635, 0.3926], ["O", 0.9531, 0.1229, 0.7202], ["O", 0.0115, 0.349, 0.4469], ["O", 0.7093, 0.7187, 0.8964], ["O", 0.8957, 0.0258, 0.3766], ["O", 0.1678, 0.3291, 0.8193], ["Ti", 0.6864, 0.2605, 0.2567], ["O", 0.1244, 0.867, 0.5293], ["O", 0.0642, 0.0784, 0.8832], ["O", 0.8764, 0.3878, 0.2483], ["O", 0.5281, 0.4672, 0.8494], ["Ge", 0.3858, 0.4903, 0.6991], ["Ge", 0.0415, 0.0299, 0.7316], ["Ge", 0.2761, 0.0905, 0.648], ["O", 0.9134, 0.5926, 0.7329], ["H", 0.0702, 0.2931, 0.2091], ["H", 0.1589, 0.9632, 0.2197], ["H", 0.2773, 0.3594, 0.2606], ["H", 0.7842, 0.5818, 0.2097], ["H", 0.8109, 0.75, 0.8949], ["H", 0.5316, 0.9154, 0.8924], ["H", 0.9897, 0.8946, 0.9232], ["H", 0.0788, 0.3804, 0.9083]]}, "structure_after_r2scan": {"lattice_angstrom": [[10.97, 0.0, 0.0], [-5.485, 9.5, 0.0], [0.0, 0.0, 26.84]], "sites_fractional": [["W", 0.1541, 0.6594, 0.0576], ["S", 0.8215, 0.3264, 0.9986], ["S", 0.8203, 0.3264, 0.1157], ["W", 0.3217, 0.993, 0.0577], ["S", 0.988, 0.6594, 0.9988], ["S", 0.9879, 0.6588, 0.1158], ["W", 0.1545, 0.16, 0.0584], ["S", 0.8222, 0.8278, 0.9993], ["S", 0.8218, 0.8269, 0.1147], ["W", 0.3215, 0.4929, 0.0575], ["S", 0.9886, 0.1594, 0.9997], ["S", 0.9872, 0.1601, 0.1168], ["W", 0.4869, 0.8255, 0.057], ["S", 0.1543, 0.4928, 0.9992], ["S", 0.1544, 0.4927, 0.1159], ["W", 0.4875, 0.326, 0.0574], ["S", 0.1555, 0.9944, 0.9997], ["S", 0.1545, 0.9919, 0.1167], ["W", 0.6543, 0.6598, 0.0569], ["S", 0.32, 0.3253, 0.9991], ["S", 0.3221, 0.3272, 0.1163], ["W", 0.8215, 0.9937, 0.0577], ["S", 0.4873, 0.6591, 0.9984], ["S", 0.4881, 0.6597, 0.1157], ["W", 0.6541, 0.16, 0.057], ["S", 0.3196, 0.8256, 0.9991], ["S", 0.3211, 0.8258, 0.1161], ["W", 0.8212, 0.493, 0.0571], ["S", 0.4871, 0.1594, 0.9987], ["S", 0.4885, 0.1601, 0.1161], ["W", 0.9884, 0.8258, 0.0576], ["S", 0.6541, 0.4926, 0.9985], ["S", 0.6544, 0.4934, 0.1155], ["W", 0.9873, 0.326, 0.0575], ["S", 0.6551, 0.9929, 0.9988], ["S", 0.6528, 0.9926, 0.1149], ["Ge", 0.5598, 0.8094, 0.5387], ["O", 0.2514, 0.6149, 0.7958], ["Ge", 0.9481, 0.5243, 0.5507], ["Ge", 0.2451, 0.4598, 0.7755], ["O", 0.1859, 0.1239, 0.692], ["Ge", 0.3933, 0.6857, 0.458], ["O", 0.9894, 0.5768, 0.489], ["O", 0.6935, 0.1336, 0.2163], ["O", 0.091, 0.2634, 0.6144], ["O", 0.4275, 0.5161, 0.7609], ["O", 0.7039, 0.3422, 0.6833], ["O", 0.0496, 0.0854, 0.5232], ["O", 0.5115, 0.425, 0.5755], ["Ge", 0.9753, 0.4842, 0.4347], ["Ge", 0.0836, 0.9319, 0.8482], ["O", 0.7765, 0.4687, 0.8215], ["O", 0.4068, 0.8059, 0.4122], ["O", 0.3065, 0.1342, 0.4835], ["O", 0.9803, 0.8183, 0.8993], ["O", 0.0281, 0.7693, 0.8113], ["O", 0.5518, 0.2031, 0.8563], ["Ge", 0.0767, 0.8251, 0.5906], ["O", 0.1066, 0.6179, 0.3984], ["Ge", 0.4699, 0.1661, 0.4648], ["Ge", 0.7655, 0.7709, 0.2419], ["O", 0.9603, 0.3735, 0.5589], ["Ge", 0.1318, 0.6866, 0.3384], ["Ge", 0.9623, 0.3116, 0.6192], ["O", 0.7388, 0.687, 0.7878], ["O", 0.4372, 0.5916, 0.6418], ["Ge", 0.5603, 0.9561, 0.4366], ["O", 0.5689, 0.1877, 0.5818], ["Ti", 0.5483, 0.4554, 0.2855], ["Ge", 0.4261, 0.0201, 0.8538], ["O", 0.6433, 0.9854, 0.5528], ["Ge", 0.0237, 0.3965, 0.2775], ["Ge", 0.8502, 0.1509, 0.7611], ["O", 0.6953, 0.0824, 0.4038], ["O", 0.2318, 0.3631, 0.5186], ["O", 0.6777, 0.0478, 0.7394], ["O", 0.7805, 0.4895, 0.5671], ["O", 0.0957, 0.0325, 0.7918], ["Ti", 0.8103, 0.1148, 0.3466], ["O", 0.799, 0.1638, 0.6311], ["Ge", 0.8691, 0.6355, 0.7904], ["O", 0.0521, 0.9423, 0.4353], ["O", 0.7045, 0.8672, 0.2082], ["Ti", 0.3616, 0.9453, 0.2706], ["Ge", 0.1798, 0.3574, 0.4564], ["O", 0.027, 0.3025, 0.9017], ["Ge", 0.1311, 0.0021, 0.4931], ["Ge", 0.6126, 0.3517, 0.5564], ["Ge", 0.1626, 0.225, 0.5631], ["Ge", 0.0485, 0.8934, 0.2992], ["O", 0.5044, 0.1917, 0.4011], ["O", 0.9714, 0.2745, 0.3262], ["O", 0.7178, 0.2448, 0.3268], ["O", 0.491, 0.0222, 0.4803], ["O", 0.4542, 0.87, 0.2392], ["O", 0.1278, 0.3583, 0.2378], ["O", 0.1739, 0.9236, 0.2484], ["O", 0.4847, 0.1184, 0.2769], ["O", 0.9854, 0.4397, 0.662], ["O", 0.8048, 0.4096, 0.413], ["Ge", 0.0334, 0.1954, 0.8545], ["Ge", 0.4217, 0.7659, 0.7902], ["O", 0.5931, 0.8234, 0.4702], ["Ge", 0.633, 0.0812, 0.6042], ["O", 0.3627, 0.3665, 0.2808], ["Ge", 0.8718, 0.4242, 0.7109], ["O", 0.5112, 0.2854, 0.7672], ["O", 0.1406, 0.5687, 0.2975], ["Ge", 0.8314, 0.8065, 0.6584], ["Ge", 0.5714, 0.579, 0.6103], ["Ge", 0.605, 0.9128, 0.6954], ["O", 0.998, 0.7269, 0.3236], ["O", 0.4221, 0.923, 0.8001], ["O", 0.8484, 0.6938, 0.21], ["O", 0.4369, 0.1334, 0.674], ["O", 0.8938, 0.3277, 0.7584], ["O", 0.1817, 0.2363, 0.4149], ["O", 0.5241, 0.9519, 0.6462], ["O", 0.7039, 0.9904, 0.2998], ["O", 0.3214, 0.52, 0.4339], ["O", 0.144, 0.0366, 0.3385], ["O", 0.6262, 0.6447, 0.2766], ["Ge", 0.5917, 0.3579, 0.8248], ["Ge", 0.6207, 0.648, 0.8386], ["O", 0.9407, 0.8601, 0.605], ["O", 0.2826, 0.8502, 0.3288], ["O", 0.4654, 0.3897, 0.6755], ["O", 0.6286, 0.7136, 0.564], ["O", 0.6175, 0.4332, 0.3447], ["O", 0.9091, 0.9046, 0.2752], ["O", 0.721, 0.8779, 0.6614], ["Ge", 0.5357, 0.2938, 0.7043], ["O", 0.869, 0.1148, 0.8225], ["O", 0.3757, 0.7029, 0.5229], ["O", 0.4729, 0.7692, 0.7272], ["O", 0.2071, 0.4227, 0.7101], ["O", 0.2614, 0.9959, 0.865], ["O", 0.5927, 0.3234, 0.4923], ["Ge", 0.6394, 0.9644, 0.2379], ["O", 0.9407, 0.8512, 0.7101], ["O", 0.7161, 0.6258, 0.6496], ["O", 0.2735, 0.1705, 0.5897], ["O", 0.0516, 0.6559, 0.5925], ["Ge", 0.6614, 0.319, 0.3731], ["O", 0.5305, 0.7429, 0.8323], ["O", 0.2153, 0.915, 0.6315], ["O", 0.4793, 0.9517, 0.9029], ["O", 0.627, 0.3893, 0.2407], ["Ge", 0.0676, 0.0677, 0.3912], ["O", 0.9531, 0.1165, 0.7206], ["O", 0.02, 0.3538, 0.4466], ["O", 0.7044, 0.7171, 0.895], ["O", 0.9003, 0.0317, 0.3764], ["O", 0.1608, 0.3129, 0.8113], ["Ti", 0.6889, 0.2675, 0.257], ["O", 0.1206, 0.8654, 0.5276], ["O", 0.0633, 0.0719, 0.8818], ["O", 0.8797, 0.3942, 0.2497], ["O", 0.5231, 0.4615, 0.8478], ["Ge", 0.3867, 0.4865, 0.6962], ["Ge", 0.0443, 0.0259, 0.7317], ["Ge", 0.2771, 0.0906, 0.6468], ["O", 0.9093, 0.5882, 0.7319], ["H", 0.0921, 0.3336, 0.2041], ["H", 0.1461, 0.9379, 0.2154], ["H", 0.2843, 0.3649, 0.263], ["H", 0.7912, 0.5918, 0.208], ["H", 0.8056, 0.7456, 0.8949], ["H", 0.5358, 0.9124, 0.8911], ["H", 0.9851, 0.8839, 0.9244], ["H", 0.0013, 0.3686, 0.8887]]}, "definitions": "The barrier for holes is the channel's valence edge less the insulator's, and that for electrons is the insulator's conduction edge less the channel's. By our own rule, the glass's valence edge passes over one filled level for every 20 anions, which in oxides usually puts it 0.2 to 0.7 eV under the highest, and with nitrogen can put it further. Its conduction edge passes over up to as many empty levels that are spread over fewer than ten atoms.", "run_times": ["r²SCAN and HSE06 on the channel in our DFT code, 2 runs (3 to 12 atoms): 22 to 28 s each on 16 vCPUs (AMD EPYC, Intel Xeon).", "melt, quench and vibrations of the glass with PET-MAD, 6 runs (114 atoms): 1,868 to 2,656 s each on 4 vCPUs (AMD EPYC).", "r²SCAN relaxation of the glass in our DFT code, 6 runs (114 atoms): 169 to 753 s each on 16 vCPUs (AMD EPYC).", "levels of the glass in our DFT code, once with HSE06 and twice with dielectric-dependent PBE0, 6 runs (114 atoms): 479 to 889 s each on 16 vCPUs (AMD EPYC, Intel Xeon).", "melt and quench of the film with PET-MAD, 16 runs (135 atoms): 2,053 to 2,672 s each on 4 vCPUs (AMD EPYC).", "relaxation of the sheet on the film with PET-MAD and D3, 16 runs (171 atoms): 471 to 652 s each on 4 vCPUs (AMD EPYC).", "r²SCAN+rVV10 relaxation of the stack in our DFT code, 16 runs (171 atoms): 88 to 171 s each on 16 vCPUs (AMD EPYC, Intel Xeon)."]}